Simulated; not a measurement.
{"guest": "Nb", "face": "CoAl(110)", "about": "Nb in place of Al, from the face inwards. That bears on whether it gathers at the face of a growing film of CoAl, or is buried in it. The face was cut from the crystal with a = 2.84 Å, with Al and Co outermost. It's the face that NiAl and RhAl have lowest in rev-vdW-DF2, and its surface energy is 5% above that of CoAl's own lowest, (210), at the middle of the film's range of chemical potentials. In r²SCAN+rVV10 a thinner clean slab has a lower magnetic state, which isn't used.", "method": "Plane-wave PAW DFT in VASP 6.6.1, with its usual datasets at 450 eV. rev-vdW-DF2 made the structures, from the proposals of the learned potential PET-MAD. RPBE, BEEF-vdW and r²SCAN+rVV10 are single points on those, with all lengths scaled to each one's own lattice. The face is an ideal one, in a small cell with no other defect, and energies are electronic unless they say otherwise. The slab is Al36Co36, 10.1 Å thick with its lowest 24 atoms held, in a cell of 0.68 nm² by 23.5 Å. Its k-mesh is 3×3 for structures and 4×4 shifted for energies, which are extrapolated from a Gaussian smearing of 0.2 eV, and have a dipole correction. The slab's runs have no spin, and each state was tested for a magnet from one start in rev-vdW-DF2. Against rev-vdW-DF2's, lengths are +1.3% in RPBE, +0.7% in BEEF-vdW, -0.7% in r²SCAN+rVV10. The guest is counted from solid Nb, and the atom that it replaces from solid Al, which needn't be in equilibrium with this compound.", "search": "One Al atom was replaced in each of 3 of its planes. At each site, PET-MAD relaxed 32 starts up to 1.5 Å off the site, and DFT the lowest one or two that stayed within 2.4 Å of it and left the other atoms on theirs. Any structure in which whole planes of the film had slid was set aside, even if lower, since these values are for the unfaulted film. The guest may be lower between the atoms, on top of the face, or where a neighbour has filled the site, none of which is sought here, and nor is any barrier.", "known_errors": ["Our check against measurements, mostly quoted ones, had only lone atoms in pure metals, with no halogen and only two on a lattice site. It added the interstitials' zero-point energies. For the deepest H's energy against the enthalpy of solution in the bulk, in 14 cases (H), rev-vdW-DF2 was off by a mean 0.11 eV (24% of their mean size), and by 21% in the changes between them, which met our mark. The first figure is 42% in RPBE, 52% in BEEF-vdW and 23% in r²SCAN+rVV10. For the face's state against the deepest, beside the enthalpy of segregation, in 15 cases (C, S, Si and H), rev-vdW-DF2 was off by a mean 0.29 eV (23% of their mean size), and by 56% in the changes between them, which missed our mark. The first figure is 25% in RPBE, 25% in BEEF-vdW and 30% in r²SCAN+rVV10. Those on a lattice site were off by 0.70 eV (50%) and 0.75 eV (79%), against measurements that we had marked beforehand as weak.", "In random samples, the differences between a case's states and tops moved by a mean 0.01 eV (1% of their mean size) and at most 0.10 eV, in 174 cases, with two more k-points each way in rev-vdW-DF2. Lone atoms' formation energies then moved by a mean 0.01 eV (1% of their mean size) and at most 0.14 eV, in 171 cases. The Bader charges' grid wasn't tested.", "Our DFT code, a second code with its own datasets, differed on the energies between states and tops by a mean 0.02 eV (1% of their mean size) and at most 0.14 eV, in 122 cases, and in r²SCAN+rVV10 by a mean 0.02 eV (1% of their mean size) and at most 0.15 eV, in 122 cases. It didn't repeat the formation energies.", "On lattice sites, a larger slab moved those differences in rev-vdW-DF2 by a mean 0.11 eV (13% of their mean size) and at most 0.53 eV, in 18 cases, and the formation energies by a mean 0.09 eV (5% of their mean size) and at most 0.59 eV, in 20 cases.", "Between the atoms, a larger slab moved those differences in rev-vdW-DF2 by a mean 0.08 eV (4% of their mean size) and at most 0.37 eV, in 9 cases, and the formation energies by a mean 0.05 eV (4% of their mean size) and at most 0.20 eV, in 9 cases.", "With three times the starts, on the same potential, 1 of 119 states and 1 of 15 tops were new or over 0.05 eV lower."], "sites": [{"site_under_the_outermost_atoms_Å": 0.0, "the_guest_lies": "in the site", "formation_energy_eV": {"rev-vdW-DF2": 0.64, "RPBE": 0.59, "BEEF-vdW": 0.69, "r²SCAN+rVV10": 0.68, "range": "0.10 eV, 15% of their mean size", "signs": "agree"}, "energy_over_that_at_4.1_Å_eV": {"rev-vdW-DF2": -0.25, "RPBE": -0.26, "BEEF-vdW": -0.3, "r²SCAN+rVV10": -0.49, "range": "0.24 eV, 74% of their mean size", "signs": "agree"}, "in_rev-vdW-DF2": {"move_off_the_site_Å": 0.03, "height_over_the_clean_face's_outermost_atoms_Å": 0.03, "nearest_neighbours_Å": {"Co": [2.46, 2.46, 2.48, 2.48, 2.56, 2.56], "Al": [2.88, 2.88, 2.94, 2.94]}, "bader_charge_e": 0.84, "largest_move_of_a_film_atom_Å": 0.09, "it_and_its_neighbours_Å": "Nb 0.00 0.00 0.03; Co 1.38 2.03 -0.21; Co -1.38 -2.03 -0.21; Co -2.36 0.71 -0.21; Co 2.36 -0.71 -0.21; Co -0.47 1.34 -2.10; Co 0.48 -1.34 -2.10; Al 0.96 -2.71 0.07; Al -0.96 2.71 0.07; Al -1.90 -0.67 -2.12; Al 1.90 0.67 -2.12"}}, {"site_under_the_outermost_atoms_Å": 2.1, "the_guest_lies": "in the site", "formation_energy_eV": {"rev-vdW-DF2": 0.46, "RPBE": 0.44, "BEEF-vdW": 0.57, "r²SCAN+rVV10": 0.66, "range": "0.22 eV, 41% of their mean size", "signs": "agree"}, "energy_over_that_at_4.1_Å_eV": {"rev-vdW-DF2": -0.43, "RPBE": -0.41, "BEEF-vdW": -0.42, "r²SCAN+rVV10": -0.5, "range": "0.09 eV, 20% of their mean size", "signs": "agree"}, "in_rev-vdW-DF2": {"move_off_the_site_Å": 0.11, "height_over_the_clean_face's_outermost_atoms_Å": -2.01, "nearest_neighbours_Å": {"Co": [2.39, 2.39, 2.48, 2.48, 2.49, 2.49, 2.56, 2.56], "Al": [2.87, 2.87, 2.92, 2.92, 2.92, 2.92]}, "bader_charge_e": 0.94, "largest_move_of_a_film_atom_Å": 0.1, "it_and_its_neighbours_Å": "Nb 0.00 0.00 -2.01; Co 0.49 -1.38 -0.12; Co -0.49 1.38 -0.12; Co 1.42 2.03 -2.12; Co -1.42 -2.03 -2.12; Co -2.39 0.68 -2.12; Co 2.39 -0.68 -2.12; Co -0.48 1.35 -4.14; Co 0.48 -1.35 -4.14; Al 0.96 -2.70 -2.10; Al -0.96 2.70 -2.10; Al -1.90 -0.67 -4.12; Al -1.91 -0.68 0.08; Al 1.91 0.68 0.08; Al 1.90 0.67 -4.12"}}, {"site_under_the_outermost_atoms_Å": 4.1, "the_guest_lies": "in the site", "formation_energy_eV": {"rev-vdW-DF2": 0.89, "RPBE": 0.85, "BEEF-vdW": 0.99, "r²SCAN+rVV10": 1.16, "range": "0.31 eV, 32% of their mean size", "signs": "agree"}, "in_rev-vdW-DF2": {"move_off_the_site_Å": 0.04, "height_over_the_clean_face's_outermost_atoms_Å": -4.08, "nearest_neighbours_Å": {"Co": [2.46, 2.46, 2.48, 2.48, 2.48, 2.48, 2.5, 2.5], "Al": [2.87, 2.87, 2.87, 2.87, 2.9, 2.9]}, "bader_charge_e": 0.94, "largest_move_of_a_film_atom_Å": 0.09, "it_and_its_neighbours_Å": "Nb 0.00 0.00 -4.08; Co -0.48 1.35 -2.08; Co 0.48 -1.35 -2.08; Co 1.42 2.03 -4.11; Co -1.42 -2.03 -4.11; Co -2.39 0.68 -4.11; Co 2.39 -0.68 -4.11; Co 0.48 -1.35 -6.13; Co -0.48 1.35 -6.13; Al 1.91 0.68 -2.06; Al -1.91 -0.68 -2.06; Al 0.96 -2.70 -4.10; Al -0.96 2.70 -4.10; Al -1.91 -0.68 -6.15; Al 1.91 0.68 -6.15"}}], "run_times": ["rev-vdW-DF2 single points on a crystal at several volumes in VASP, 3 runs (1 to 2 atoms): 338 to 382 s each on 16 vCPUs (AMD EPYC).", "RPBE single points on a crystal at several volumes in VASP, 3 runs (1 to 2 atoms): 19 to 25 s each on 16 vCPUs (AMD EPYC, Intel Xeon).", "BEEF-vdW single points on a crystal at several volumes in VASP, 3 runs (1 to 2 atoms): 347 to 388 s each on 16 vCPUs (AMD EPYC).", "r²SCAN+rVV10 single points on a crystal at several volumes in VASP, 3 runs (1 to 2 atoms): 83 to 100 s each on 16 vCPUs (AMD EPYC).", "a search with the learned potential PET-MAD, 4 runs (72 atoms): 48 to 66 s each on 16 vCPUs (AMD EPYC, Intel Xeon).", "rev-vdW-DF2 relaxation of a slab in VASP, with the learned potential PET-MAD choosing the steps, 5 runs (72 atoms): 583 to 912 s each on 16 vCPUs (AMD EPYC, Intel Xeon).", "rev-vdW-DF2 single point on a slab in VASP, with Bader's charges by critic2, 4 runs (72 atoms): 492 to 821 s each on 16 vCPUs (AMD EPYC).", "RPBE, BEEF-vdW and r²SCAN+rVV10 single points on a slab in VASP, 4 runs (72 atoms): 2,782 to 3,128 s each on 16 vCPUs (AMD EPYC).", "rev-vdW-DF2 test for spin in VASP, 4 runs (72 atoms): 4,205 to 12,315 s each on 16 vCPUs (AMD EPYC, Intel Xeon)."]}